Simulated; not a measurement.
{"formula": "CdTe", "space_group": "F-43m", "property": "the elastic constants, and the bulk, shear and Young's moduli", "method": {"name": "small strains, starting from the crystal as relaxed in AM05", "program": "VASP 6.6.1", "run_in": "AM05", "as_run": ["VASP strained the relaxed crystal, in AM05."], "in_general": "The cell is strained slightly along each independent direction, its atoms are relaxed, and the elastic constants are read from the stresses, in the ground state's own method and magnetic order. The moduli are Hill's means for a dense polycrystal at 0 K. They say how a perfect crystal gives at first, and nothing of when it yields or breaks. Our DFT code, VASP or ABINIT gives the forces and stresses, and our own scripts fit the constants to them. Outside our DFT code they also relax the atoms, and they correct VASP's stress for its cutoff."}, "notes": ["VASP strained the relaxed crystal, in AM05."], "values": {"bulk_modulus_in_GPa": 38, "shear_modulus_in_GPa": 15, "Young's_modulus_in_GPa": 39}, "structure": {"cell": {"a": 6.521}, "sites": [["Cd", "4a", 0, 0, 0], ["Te", "4c", 0.25, 0.25, 0.25]], "relaxed_in": "AM05", "starting_structure": "a measured one from the Crystallography Open Database"}, "notes_on_the_results": {"notes": ["Elastic constants in GPa (atoms relaxed under strains of about 1%): C₁₁ = 50.6, C₁₂ = 32.3, C₄₄ = 20.5.", "A polycrystal, by Hill's mean: bulk modulus 38.4 GPa, shear modulus 14.8 GPa, Young's modulus 39.3 GPa, Poisson's ratio 0.33."]}, "run_times": {"this_calculation": ["The learned potential PET-OMat, finite-difference Hessian to precondition DFT's relaxation, 2 runs (2 atoms): 9 s each on 4 vCPUs (AMD EPYC).", "VASP, AM05 relaxation in a fixed cell for the elastic constants, 2 runs (2 atoms, 9×9×9 k-mesh, 3 steps): 45 to 52 s each on 16 vCPUs (Intel Xeon).", "Together these used 27 vCPU-minutes."]}}